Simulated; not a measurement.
{"formula": "Ag13Au2", "space_group": "P-1", "property": "orbital make-up of the electronic states", "method": {"name": "r²SCAN, with Löwdin's projections of the states", "program": "our DFT code", "known_error": "In our tests on 61 crystals, our DFT code and VASP agreed within 0.05 eV on a centre and 1 point on a share nine times in ten, but another choice of orbitals often changes a share by 10 to 60% of itself, and typically moves a centre by 0.1 eV, or by 0.3 for an early metal's d and 0.7 for a metal's p."}, "notes": ["Our DFT code projects the states on free atoms' orbitals, made orthogonal by Löwdin's method, and our own script averages over energy, so counts and shares are approximate.", "A shell's centre is the mean energy of the middle 80% of its filled states, over all its element's atoms, and its marks are the means around their 10% and 90% points. Its count includes its share of the bonds, so a formally empty shell has one too.", "Energies are from the Fermi level, and states are counted down to −12 eV. A shell may have gaps between its marks, so its centre is a mean and needn't be a level. Weight in a distant band can pull a mark far out, and the centre too.", "Densities of states are of both spins, and are converged to about 5%, except beside narrow peaks and in dips. Those at the Fermi level are averaged over about 0.1 eV, so beside a steep edge they take in its tail.", "These states are calculated without spin–orbit coupling, which would split Au 5d."], "caution": "Some of these results are doubtful; see the notes after them.", "structure": {"cell": {"a": 5.032, "b": 7.113, "c": 7.675, "alpha": 72.13, "beta": 83.73, "gamma": 90.07}, "sites": [["Ag", "1a", 0, 0, 0], ["Ag", "2i", 0.1335, 0.2662, 0.2009], ["Ag", "2i", 0.2002, 0.3989, 0.8014], ["Ag", "2i", 0.2665, 0.5322, 0.3998], ["Ag", "2i", 0.3333, 0.6651, 0.9993], ["Ag", "2i", 0.3988, 0.7989, 0.5999], ["Ag", "2i", 0.4667, 0.933, 0.1989], ["Au", "2i", 0.0675, 0.1337, 0.6015]], "relaxed_in": "r²SCAN", "starting_structure": "a calculated one from the Alexandria database"}, "values": {"filled_shells": {"Ag 4d": {"electrons_per_atom": 9.9, "centre_eV": -4.74, "lower_mark_eV": -6.2, "upper_mark_eV": -3.3}, "Au 5d": {"electrons_per_atom": 9.8, "centre_eV": -4.33, "lower_mark_eV": -6.2, "upper_mark_eV": -2.9}}, "states_at_the_fermi_level_per_eV_per_atom": 0.25, "mean_states_per_eV_per_atom_in_ranges_from_the_fermi_level": {"−1.5 to 0 eV": 0.24, "−0.3 to 0 eV": 0.25, "0 to 0.3 eV": 0.26, "0 to 1.5 eV": 0.25}, "shares_at_the_fermi_level_percent": {"Ag 4d": 13, "Au 5d": 4, "the rest": 84}, "states_at_the_fermi_level_per_eV_per_atom_of_its_element": {"Ag 4d": 0.038, "Au 5d": 0.067}}, "ground_state": {"method": "r²SCAN", "program": "our DFT code", "energy_above_hull_meV_per_atom": 5, "magnetic_order": "none"}, "notes_on_the_results": {"notes": ["Within 1.5 eV of the Fermi level the density of states, per eV and atom and averaged over about 0.1 eV, is highest (0.26) at +1.10 eV. Within 1.5 eV of the Fermi level it is lowest (0.22) at the lower end of that range.", "The rest of the states lies in shells that aren't named, such as most elements' outer s, or in no orbital, as between the atoms. At the Fermi level it is so large that the named shells are a poor description. Most metals' empty p shells aren't projected on, so their neighbours' counts and shares take in part of that weight."]}, "run_times": {"this_property": ["Our DFT code, r²SCAN single point with density of states (15 atoms, 210 k-points, 1,170-point k-mesh for the density of states): 2.3 min on 16 vCPUs (Intel Xeon)."]}}